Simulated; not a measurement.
{"formula": "RuPdIn2", "space_group": "P4/mmm", "property": "electric field gradients and quadrupole couplings", "method": {"name": "r²SCAN", "program": "our DFT code", "known_error": "In our tests on 74 crystals, 83 quadrupole couplings of various elements lay typically 10% from the measured ones, and within 25% four times in five, though small ones can be far off."}, "notes": ["The gradients are for atoms at rest. Vzz is the tensor's principal value of largest size. A coupling is the size of eQVzz/h, for the isotope's tabulated quadrupole moment Q (Stone, IAEA, INDC(NDS)-0833, 2021).", "Spin–orbit coupling is left out, which can move the gradients at and beside In. In our tests it moved some heavy elements' by next to nothing, and Bi's in Bi₂Se₃ by over half.", "The gradient at Pd is what is left of large parts that cancel. In our repeats of gradients over 0.3 × 10²¹ V/m² that passed our other checks, our DFT code's and VASP's sizes differed by over a quarter at 3 of 36 sites of Pd and 12 of 55 of Pt."], "caution": "Some of these results are doubtful; see the notes after them.", "structure": {"cell": {"a": 3.262, "c": 6.338}, "sites": [["Ru", "1a", 0, 0, 0], ["Pd", "1b", 0, 0, 0.5], ["In", "2h", 0.5, 0.5, 0.242]], "relaxed_in": "r²SCAN", "starting_structure": "a calculated one from the Alexandria database"}, "values": {"sites": {"Ru": {"Vzz_1e21_V_per_m2": 2.06, "asymmetry": 0.0, "isotope": "101Ru", "quadrupole_coupling_size_MHz": 23.0, "highest_NQR_line_MHz": 6.89}, "Pd": {"Vzz_1e21_V_per_m2": -4.2, "asymmetry": 0.0, "isotope": "105Pd", "quadrupole_coupling_size_MHz": 67.0, "highest_NQR_line_MHz": 20.1}, "In": {"Vzz_1e21_V_per_m2": 2.54, "asymmetry": 0.0, "Vzz_axis": "along c (towards a neighbouring In)", "isotope": "115In", "quadrupole_coupling_size_MHz": 47.3, "highest_NQR_line_MHz": 7.89}}}, "ground_state": {"method": "r²SCAN", "program": "our DFT code", "energy_above_hull_meV_per_atom": 68, "magnetic_order": "none"}, "notes_on_the_results": {"notes": ["By Löwdin's projections, In's p orbital along the axis of Vzz holds 0.69 electrons, and the two across it 0.71 each on average. These counts move charge from anions to cations, so they compare only between sites with like neighbours, and to about 0.03 electron. In our tests an imbalance of under 0.2 electron followed the gradient poorly.", "At Ru and Pd, a coarser mesh of k-points may change the gradient by up to a quarter, or by 0.04 × 10²¹ V/m² where it is small."]}, "run_times": {"this_property": ["Our DFT code, r²SCAN single point with electric field gradients (4 atoms, 14,976 k-points): 30 s on 16 vCPUs (Intel Xeon).", "Our DFT code, r²SCAN single point with electric field gradients (4 atoms, 5,776 k-points): 38 s on 4 vCPUs (Intel Xeon).", "Our DFT code, r²SCAN single point (4 atoms, 3,150 k-points): 32 s on 4 vCPUs (Intel Xeon).", "Together these used 13 vCPU-minutes."]}}